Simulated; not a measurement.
{"formula": "SrGeF6", "space_group": "Fm-3m", "property": "band gap under pressure", "method": {"name": "r²SCAN, from cells of slightly less and more volume with the shape and atoms relaxed, at 0 K", "program": "our DFT code", "known_error": "In our tests of r²SCAN on nine mostly stiff crystals without moments, the gap's dE/d ln V was on average 1.0 eV from the measured one and its dE/dP 7 meV per GPa, though a soft crystal's error per GPa can be many times that."}, "notes": ["The remaining notes are on the crystal's structure and ground state.", "The gap of a halide in r²SCAN is typically 25 to 35% too narrow, by our tests."], "structure": {"cell": {"a": 8.411}, "sites": [["Sr", "4a", 0, 0, 0], ["Ge", "4b", 0.5, 0.5, 0.5], ["F", "24e", 0.2861, 0, 0]], "relaxed_in": "r²SCAN", "starting_structure": "a calculated one from the Open Quantum Materials Database"}, "values": {"gap_slope_with_pressure_meV_per_GPa": 88.1, "gap_slope_with_log_volume_eV": -4.87, "least_direct_gap_slope_with_log_volume_eV": -4.87, "hydrostatic_bulk_modulus_GPa": 55.3}, "ground_state": {"method": "r²SCAN", "program": "our DFT code", "energy_above_hull_meV_per_atom": 33, "band_gap_eV": 7.29, "magnetic_order": "none"}, "repeats": [{"of": "a calculation under pressure", "report": ["This is VASP's calculation of the response to pressure, in r²SCAN, after the crystal was relaxed again.", "Under pressure: with 2% less and more volume (steps of 0.02 in ln V), and the shape and atoms relaxed, the pressure changes by +1.14 and −1.01 GPa, which is a bulk modulus of 53.8 GPa.", "The r²SCAN gap changes by +98 meV when squeezed and by −95 meV when stretched, so dE/d ln V is −4.83 eV and dE/dP is 89.8 meV per GPa.", "The gap stays direct, so the least direct gap has the same slope.", "To allow for noise, this repeat takes a kink 1.5 times as large as a first run would. It may leave a strained cell's shape less fully relaxed, and doesn't refine its search for the band edges."], "run_times": {"this_calculation": ["The learned potential PET-OMat, finite-difference Hessian to precondition DFT's relaxation, 4 runs (8 atoms): 11 to 12 s each on 4 vCPUs (AMD EPYC), summing to 45 s."]}}], "notes_on_the_results": {"notes": ["With 2% less and more volume (steps of 0.02 in ln V), and the shape and atoms relaxed, the pressure changes by +1.17 and −1.04 GPa, which is a bulk modulus of 55.3 GPa.", "The r²SCAN gap changes by +99 meV when squeezed and by −96 meV when stretched, so dE/d ln V is −4.87 eV and dE/dP is 88.1 meV per GPa.", "The gap stays direct, so the least direct gap has nearly the same slope.", "The remaining notes are on the crystal's structure and ground state.", "The crystal lies 33 meV per atom above another structure of this formula, one built by analogy with a form of BaGeF₆, in space group R-3m."]}, "run_times": {"this_property": ["Our DFT code, r²SCAN relaxation in a fixed cell, 3 runs (8 atoms, 7×7×7 k-mesh): from 9 s (1 step) to 13 s (3 steps) on 4 vCPUs (AMD EPYC), summing to 35 s.", "Our DFT code, r²SCAN single point with band energies, 3 runs (8 atoms, 4×4×4 k-mesh, bands at 22 k-points): 8 s each on 4 vCPUs (AMD EPYC), summing to 24 s.", "Together these used 3.9 vCPU-minutes."]}}